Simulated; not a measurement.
{"formula": "Ag3PdF6", "space_group": "P2_1/c", "property": "band gap and magnetic moments under pressure", "method": {"name": "r²SCAN, from cells of slightly less and more volume with the shape and atoms relaxed, at 0 K", "program": "dft", "known_error": "In our tests of r²SCAN on nine mostly stiff crystals without moments, the gap's dE/d ln V was on average 1.0 eV from the measured one and its dE/dP 7 meV per GPa, though a soft crystal's error per GPa can be many times that, and those tests say nothing of a magnet's slopes."}, "notes": ["The remaining notes are on the crystal's structure and ground state.", "r²SCAN can choose the wrong magnetic order, or give one to a crystal that really has none."], "caution": "The crystal's structure or ground state is in some doubt; see the notes after the results.", "structure": {"cell": {"a": 5.717, "b": 6.164, "c": 9.746, "beta": 122.86}, "sites": [["Ag", "2a", 0, 0, 0], ["Ag", "4e", 0.214, 0.0645, 0.7463], ["Pd", "2d", 0.5, 0, 0.5], ["F", "4e", 0.1779, 0.1734, 0.4615], ["F", "4e", 0.227, 0.7155, 0.412], ["F", "4e", 0.4027, 0.0669, 0.275]], "relaxed_in": "r²SCAN", "starting_structure": "a calculated one from the Alexandria database"}, "values": {"gap_slope_with_pressure_meV_per_GPa": -45.4, "gap_slope_with_log_volume_eV": 2.7, "least_direct_gap_slope_with_log_volume_eV": 2.19, "log_moment_slope_with_log_volume": -0.06, "hydrostatic_bulk_modulus_GPa": 59.5}, "ground_state": {"method": "r²SCAN", "program": "dft", "energy_above_hull_meV_per_atom": 7, "band_gap_eV": 0.4, "magnetic_order": "ferromagnetic"}, "notes_on_the_results": {"notes": ["With 1% less and more volume (steps of 0.01 in ln V), and the shape and atoms relaxed, in the same magnetic order, the pressure changes by +0.60 and −0.58 GPa, which is a bulk modulus of 59.5 GPa. Each 1% of volume changes a by 0.69%, b by −0.29% and c by 0.68%, and the angles too.", "The r²SCAN gap changes by −25 meV when squeezed and by +29 meV when stretched, so dE/d ln V is 2.70 eV and dE/dP is −45.4 meV per GPa.", "The least direct gap changes by −21 meV when squeezed and by +23 meV when stretched, so its dE/d ln V is 2.19 eV and its dE/dP is −36.8 meV per GPa.", "The integral of the spin density's size, which is 0.11 μB per atom, changes by +0.04% when squeezed and by −0.07% when stretched, so d ln m/d ln V is −0.06. The net moment doesn't change.", "The remaining notes are on the crystal's structure and ground state.", "Without a U, the gap in r²SCAN of a compound with moments on an open d shell can be several times too narrow."]}, "run_times": {"this_property": ["r²SCAN relaxation in a fixed cell, 9 runs (20 atoms, 140 k-points, spin-polarised): from 14 s (1 step) to 62 s (5 steps) on 16 vCPUs (AMD EPYC), summing to 6.1 min.", "r²SCAN single point with band energies, 3 runs (20 atoms, 140 k-points, bands at 56 k-points, spin-polarised): 15 to 29 s each on 16 vCPUs (AMD EPYC), summing to 65 s.", "Together these used 1.9 vCPU-hours."]}}